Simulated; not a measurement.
{"formula": "YSnF7", "space_group": "P2_1/c", "property": "orbital make-up of the electronic states", "method": {"name": "r²SCAN, with Löwdin's projections of the states", "program": "our DFT code", "known_error": "In our tests on 61 crystals, our DFT code and VASP agreed within 0.05 eV on a centre and 1 point on a share nine times in ten, but another choice of orbitals often changes a share by 10 to 60% of itself, and typically moves a centre by 0.1 eV, or by 0.3 for an early metal's d and 0.7 for a metal's p."}, "notes": ["Our DFT code projects the states on free atoms' orbitals, made orthogonal by Löwdin's method, and our own script averages over energy, so counts and shares are approximate.", "A shell's centre is the mean energy of the middle 80% of its filled states, over all its element's atoms, and its marks are the means around their 10% and 90% points. Its count includes its share of the bonds, so a formally empty shell has one too.", "What a shell has below the lowest energy that is counted, as in the 2s bands of N, O and F, is left out, so its count can be short.", "Energies are from the valence-band top, and states are counted down to −12 eV, or −17 for Sn 5s. A shell may have gaps between its marks, so its centre is a mean and needn't be a level. Weight in a distant band can pull a mark far out, and the centre too.", "The shares of the highest filled and the lowest empty state are means over any states that are degenerate with them. Those within 0.3 eV can differ, since a flatter band nearby can outweigh that state.", "The rest of the states lies in shells that aren't named, such as most elements' outer s, or in no orbital, as between the atoms. Most metals' empty p shells aren't projected on, so their neighbours' counts and shares take in part of that weight.", "The d shell of Y is wide enough to take in part of the neighbours' states, so its weight in the filled states can be too high.", "These states are calculated without spin–orbit coupling, which would split Sn 5p.", "The remaining notes are on the crystal's structure and ground state.", "The gap of a halide in r²SCAN is typically 25 to 35% too narrow, by our tests."], "structure": {"cell": {"a": 8.868, "b": 5.563, "c": 11.966, "beta": 117.62}, "sites": [["Y", "4e", 0.1866, 0.2416, 0.2654], ["Sn", "4e", 0.2719, 0.7433, 0.0431], ["F", "4e", 0.0226, 0.7415, 0.9462], ["F", "4e", 0.0327, 0.5864, 0.7332], ["F", "4e", 0.2558, 0.5448, 0.1741], ["F", "4e", 0.2723, 0.0252, 0.1426], ["F", "4e", 0.2782, 0.055, 0.4553], ["F", "4e", 0.2908, 0.5492, 0.4171], ["F", "4e", 0.479, 0.2268, 0.3605]], "relaxed_in": "r²SCAN", "starting_structure": "a calculated one from the Materials Project"}, "values": {"filled_shells": {"Y 4d": {"electrons_per_atom": 0.9, "centre_eV": -2.24, "lower_mark_eV": -3.6, "upper_mark_eV": -1.1}, "Sn 5s": {"electrons_per_atom": 0.5, "centre_eV": -5.64, "lower_mark_eV": -5.8, "upper_mark_eV": -5.5}, "Sn 5p": {"electrons_per_atom": 0.6, "centre_eV": -3.28, "lower_mark_eV": -3.7, "upper_mark_eV": -1.7}, "F 2p": {"electrons_per_atom": 5.6, "centre_eV": -1.51, "lower_mark_eV": -3.5, "upper_mark_eV": -0.4}}, "shares_within_0.3_eV_of_the_valence_band_top_percent": {"F 2p": 99, "Y 4d": 1, "the rest": 1}, "shares_within_0.3_eV_of_the_conduction_band_bottom_percent": {"Sn 5s": 48, "F 2p": 19, "Y 4d": 3, "the rest": 31}, "shares_of_the_highest_filled_state_percent": {"F 2p": 99}, "shares_of_the_lowest_empty_state_percent": {"Sn 5s": 46, "F 2p": 17, "Y 4d": 1, "the rest": 36}}, "ground_state": {"method": "r²SCAN", "program": "our DFT code", "energy_above_hull_meV_per_atom": 0, "magnetic_order": "none"}, "run_times": {"this_property": ["Our DFT code, r²SCAN single point with density of states (36 atoms, 45 k-points, 420-point k-mesh for the density of states): 80 s on 16 vCPUs (AMD EPYC)."]}}